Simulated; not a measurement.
{"formula": "MnAuSb", "space_group": "F-43m", "property": "phonon-limited electrical resistivity", "method": {"name": "An attempt at harmonic phonons and their coupling to each spin's electrons by linear response in PBEsol, without spin–orbit coupling", "program": "dft", "known_error": "It leaves out magnons and disorder of the spins, and in our tests it gave 0.24 to 0.79 times the measured resistivities of seven magnets that are ordered at 300 K, and Fe's current a polarisation of 21%, against 77% measured in a film (arXiv:2412.20531)."}, "notes": ["It's in PBEsol since we don't run r²SCAN's linear response on magnets.", "The remaining notes are on the crystal's structure and ground state.", "r²SCAN can give a metal moments that are too large, or that the real one lacks, and can choose the wrong order.", "r²SCAN's large moments on Mn made several metals' volumes over 5% too large in our tests."], "caution": "Some of these results are doubtful; see the notes after them.", "values": {"resistivity_300K_microohm_cm": null}, "structure": {"cell": {"a": 6.415}, "sites": [["Mn", "4a", 0, 0, 0], ["Au", "4c", 0.25, 0.25, 0.25], ["Sb", "4b", 0.5, 0.5, 0.5]], "relaxed_in": "r²SCAN", "starting_structure": "a measured one from the Crystallography Open Database"}, "ground_state": {"method": "r²SCAN", "program": "dft", "energy_above_hull_meV_per_atom": 35, "magnetic_order": "antiferromagnetic"}, "notes_on_the_results": {"notes": ["No value is given. On its mesh of k-points, and without spin–orbit coupling, PBEsol gives it a gap, so the linear response wasn't started. The crystal may be a semiconductor, or a semimetal whose small pockets that mesh misses.", "The run wasn't on the structure given, but on the one to which it relaxes again in PBEsol.", "The remaining notes are on the crystal's structure and ground state.", "In its magnetic order, a distortion strains the crystal by up to 0.9%, which is averaged out in the structure that is given."]}, "run_times": {"this_property": ["PBEsol single point, 3 runs (12 atoms, spin-polarised): from 9 s (32 k-points) to 42 s (392 k-points) on 4 vCPUs (AMD EPYC), summing to 76 s.", "PBEsol relaxation (12 atoms, 147 k-points, spin-polarised, 5 steps): 16 s on 16 vCPUs (AMD EPYC).", "Together these used 9.3 vCPU-minutes."]}}